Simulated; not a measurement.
{"formula": "V6MnFe", "space_group": "I4/mmm", "property": "magnetic ground state among collinear orders", "method": {"name": "r²SCAN", "program": "dft", "known_error": "On metals of V to Ni other than oxides and halides in our tests, it told rightly whether a magnet has a net moment or is an antiferromagnet in 82 of 96, made strong magnets' net moments 14% too large on average, and gave moments to 13 of 22 that have no magnetic order. Its competing phases and elements may have used any of our builds. Put on one zero, their energies agreed within 0.13 meV per atom in nine of ten, but about one magnetic run in fifty ended in another state."}, "notes": ["The moments are spins alone, and a site's is that within a sphere whose radius is about 0.4 of its atom's shortest bond.", "A label such as V1 counts that element's sites, in the structure's order.", "r²SCAN puts the magnetic metals Cr, Fe and Co too low in energy beside many of their compounds, so one that has been made can seem unstable, most of all where that element is among its competing phases.", "Plain r²SCAN's moments in the antiferromagnetic metals that we tested were about right where the measured ones are large, but 1 to 2 μB too high where those are about 2 μB or less. Plain r²SCAN also gives moments, small or large, to many metals that have no magnetic order."], "caution": "Some of these results are doubtful; see the notes after them.", "values": {"magnetic_order": "antiferromagnetic", "kind_of_order_is_decided_in_this_method": true, "net_moment_μB_per_formula_unit": 0.0, "site_moments_μB": {"V1": [0.08, -0.08], "V2": [0.97, -0.97], "Mn": [2.19, -2.19], "Fe": [2.14, -2.14]}, "list_of_orders": [{"order": "the ground state's order (spins opposed in all of the Mn–V2 pairs at 2.53 Å, all of the V2–V2 pairs at 3.03 Å and none of the Fe–Fe pairs at 4.15 Å)", "energy_meV_per_magnetic_atom": -4.9}, {"order": "spins opposed in all of the Mn–V2 pairs at 2.53 Å, none of the V2–V2 pairs at 3.03 Å and none of the Fe–Fe pairs at 4.15 Å", "energy_meV_per_magnetic_atom": 0}, {"order": "spins opposed in all of the Fe–Fe pairs at 4.15 Å (no moment on V, no moment on Mn and 0.8 μB on Fe)", "energy_meV_per_magnetic_atom": 32}]}, "structure": {"cell": {"a": 4.153, "c": 11.902}, "sites": [["V", "4e", 0, 0, 0.2489], ["V", "8g", 0, 0.5, 0.1234], ["Mn", "2a", 0, 0, 0], ["Fe", "2b", 0, 0, 0.5]], "relaxed_in": "r²SCAN", "starting_structure": "a calculated one from the Alexandria database"}, "ground_state": {"method": "r²SCAN", "program": "dft", "energy_above_hull_meV_per_atom": 9}, "notes_on_the_results": {"notes": ["By their coarse meshes of k-points, the list's energies can be several meV off.", "Spins are opposed in all of the Fe–V2 pairs at 2.54 Å and in all of the Mn–V2 pairs at 2.54 Å. The spins form alternating (001) layers, 1.5 to 3.0 Å apart.", "This is the lowest state found from 61 collinear starts. The list's distances and energies, per magnetic atom, are from rougher runs with fewer k-points, on the structure relaxed from parallel spins. With the two compared states relaxed and with the full k-points, this state lies 6.6 meV per magnetic atom below the state that parallel spins led to. Some spins of a parallel start turned over by themselves, so there is no relaxed parallel state to compare with. The list leaves out further states, from +32 up. The atoms that count as magnetic here are 2/3 of the V, all of the Mn and all of the Fe."]}}